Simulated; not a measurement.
{"formula": "BiOBr", "space_group": "P4/nmm", "property": "the gap and the moments in a hybrid functional", "method": {"name": "a hybrid functional, starting from the crystal as relaxed in r²SCAN+rVV10", "program": "dft", "settings": {"hybrid": "B3LYP"}, "run_in": "B3LYP", "as_run": ["The DFT code calculated the crystal as relaxed in r²SCAN+rVV10, with no atom moved, in B3LYP, which has 20% exact exchange at every range, with parameters fitted to molecules."], "in_general": "Bands and any moments are made self-consistent in the hybrid from the ground state's magnetic order, with atoms held and without spin–orbit coupling. The less a crystal screens, the more exact exchange it needs. In our tests against 125 nonmagnetic solids' measured gaps, HSE06 was mostly nearer where PBE0 gave under 5 eV, which averaged 0.5 too wide. PBE0 was nearer above. Beyond 6.5 eV both fell short. The DFT code gives the levels and the moments, and our own scripts find the band edges among them.", "caveats": ["Spin–orbit coupling, which is left out, may narrow this gap. In our tests on 266 insulators with bismuth, pooled over methods from PBE and r²SCAN to hybrids and G₀W₀, it took 0.45 eV off the gap in the median, and up to 1.7."]}, "notes": ["The DFT code calculated the crystal as relaxed in r²SCAN+rVV10, with no atom moved, in B3LYP, which has 20% exact exchange at every range, with parameters fitted to molecules."], "values": {"band_gap_by_B3LYP_in_eV": 3.49}, "structure": {"origin_choice": 2, "cell": {"a": 3.919, "c": 8.161}, "sites": [["Bi", "2c", 0.25, 0.25, 0.1525], ["O", "2a", 0.75, 0.25, 0], ["Br", "2c", 0.25, 0.25, 0.6576]], "relaxed_in": "r²SCAN+rVV10", "starting_structure": "a measured one from the Crystallography Open Database"}, "notes_on_the_results": {"notes": ["Band gap (B3LYP): 3.49 eV, indirect, from a point near k = (0.4, 0, 0.5) to Z. The least direct gap is 3.70 eV, at Z. Spin–orbit coupling, which is left out, may narrow this gap. In our tests on 266 insulators with bismuth, pooled over methods from PBE and r²SCAN to hybrids and G₀W₀, it took 0.45 eV off the gap in the median, and up to 1.7. r²SCAN+rVV10's own gap is 2.51 eV, and its least direct gap is 2.74 eV. Here k is in the reciprocal axes of the conventional cell."]}, "run_times": {"this_calculation": ["B3LYP single point with band energies (6 atoms, 64 k-points, bands at 2 k-points): 10 s on 16 vCPUs (AMD EPYC)."]}}